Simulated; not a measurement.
{"formula": "CsV2Br6", "space_group": "C2/m", "property": "band gap", "method": {"name": "HSE06, without phonons or spin–orbit coupling", "program": "dft", "known_error": "In our tests on 44 magnetic insulators of 3d metals, HSE06 missed the measured gap, mostly an edge of absorption, by 0.7 eV on average, and was usually too wide."}, "notes": ["HSE06 can hold up moments and open a false gap in a compound that is really a metal, as many with one d electron or a mixed valence are.", "Coordinates of k are in the reciprocal axes of the conventional cell.", "The remaining notes are on the crystal's structure and ground state.", "r²SCAN+U+rVV10 can choose the wrong magnetic order, or give one to a crystal that really has none.", "With a U, an order of the d orbitals can distort a crystal far more than it really does."], "caution": "Some of these results are doubtful; see the notes after them.", "structure": {"cell": {"a": 6.662, "b": 11.561, "c": 8.143, "beta": 90.34}, "sites": [["Cs", "2a", 0, 0, 0], ["V", "4h", 0, 0.3329, 0.5], ["Br", "4i", 0.371, 0, 0.316], ["Br", "8j", 0.1815, 0.1815, 0.6807]], "relaxed_in": "r²SCAN+U+rVV10 (U = 1 eV on V)", "starting_structure": "a calculated one from the Alexandria database"}, "values": {"band_gap_eV": 1.14, "gap_type": "direct", "valence_top_at": "zone-boundary point k = (0, 1, 0)", "conduction_bottom_at": "zone-boundary point k = (0, 1, 0)", "least_direct_gap_eV": 1.14, "sizes_of_the_largest_moments_within_atomic_spheres_μB": {"V": 2.53}}, "ground_state": {"method": "r²SCAN+U+rVV10", "program": "dft", "energy_above_hull_meV_per_atom": 59, "band_gap_eV": 0.0, "magnetic_order": "ferromagnetic", "kind_of_order_is_decided_in_this_method": false}, "notes_on_the_results": {"notes": ["Both edges belong to the majority spin.", "The valence bands are as high at a point near k = (0.5, 0, 0), to within 0.01 eV.", "HSE06's state is the lower of two that were found with the d or f orbitals filled differently, by 16 meV per atom.", "The structure was relaxed as a metal's, since r²SCAN+U+rVV10 leaves it no gap.", "The remaining notes are on the crystal's structure and ground state.", "The crystal's structure is within 0.1 Å of space group P-31m.", "The crystal's relaxation began in space group P-31m with 9 atoms in the primitive cell, and didn't keep that symmetry.", "The magnetic order is undecided, since the lowest states are too close to rank with confidence.", "The crystal comes out as a metal with its U, which suits insulators: a U favours moments, and an order of charges or orbitals that would open a gap can be missed."]}, "run_times": {"this_property": ["HSE06 single point with band energies (9 atoms, 48 k-points, bands at 14 k-points, spin-polarised): 82 s on 16 vCPUs (Intel Xeon).", "HSE06 single point with band energies, 2 runs (9 atoms, 48 k-points, spin-polarised): 67 s (bands at 8 k-points) and 89 s (bands at 14 k-points) on 32 vCPUs (Intel Xeon).", "PBEsol+U single point, 2 runs (9 atoms, 12 k-points, spin-polarised): 11 to 14 s each on 4 vCPUs (Intel Xeon).", "PBEsol+U search for the lowest filling of the orbitals (9 atoms, 12 k-points, spin-polarised, light settings): 99 s on 4 vCPUs (Intel Xeon).", "Together these used 1.9 vCPU-hours."]}}